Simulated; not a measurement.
{"formula": "Rb2LiIrH6", "space_group": "P-3m1", "property": "refractive index and optical absorption", "method": {"name": "r²SCAN with spin–orbit coupling, by independent particles, with the shift that would give HSE06's gap without the coupling, and without excitons, local fields or phonons", "program": "dft", "known_error": "In our tests it missed 15 measured gaps of compounds of Tl, Pb or Bi by 0.4 eV on average, mostly too low, and eight refractive indices were 4% too high."}, "notes": ["Each transition is smeared by 0.1 eV, which limits how well an onset is placed.", "If this gap lies between the filled and the empty d levels of Ir, excitations within that shell can absorb light far below it.", "The onsets share the error of HSE06's gap. In our tests on nine compounds of Pd, Pt or Ir without moments, none an oxide, fluoride or chloride, HSE06 missed the measured gap by 0.3 eV on average, either way.", "The remaining notes are on the crystal's structure and ground state.", "The gap in r²SCAN is typically 20 to 30% too narrow, by our tests.", "With spin–orbit coupling a gap in r²SCAN is usually too narrow, so it needn't be nearer the real one than the gap without."], "structure": {"cell": {"a": 5.97, "c": 4.928}, "sites": [["Rb", "2d", "1/3", "2/3", 0.2626], ["Li", "1a", 0, 0, 0], ["Ir", "1b", 0, 0, 0.5], ["H", "6i", 0.1327, 0.8673, 0.6975]], "relaxed_in": "r²SCAN", "starting_structure": "a calculated one from the Alexandria database"}, "values": {"refractive_index_at_long_wavelengths": 1.75, "electronic_permittivity": 3.06, "refractive_index_at_589_nm": 1.79, "refractive_index_at_589_nm_by_polarisation": {"across c": 1.77, "along c": 1.81}, "birefringence_at_long_wavelengths": 0.033, "birefringence_at_589_nm": 0.038, "abbe_number": 30, "onset_of_direct_absorption_at_1_per_μm_eV": 4.67, "onset_above_band_gap_eV": 0.22, "onset_of_direct_absorption_at_10_per_μm_eV": 5.83, "direct_absorption_at_589_nm_per_μm": 0, "efficiency_of_an_ideal_solar_cell_0.5_μm_thick_by_direct_absorption_percent": 0.0}, "ground_state": {"method": "r²SCAN", "program": "dft", "energy_above_hull_meV_per_atom": 0, "magnetic_order": "none"}, "notes_on_the_results": {"notes": ["Every transition is moved up by 0.96 eV, which without the coupling would make the least direct gap 4.82 eV, as in HSE06. The coupling narrows r²SCAN's least direct gap by 0.27 eV, to 3.59 eV, which the shift makes 4.56 eV. It narrows r²SCAN's band gap by 0.30 eV, and the same change turns the 4.74 eV in HSE06 into 4.44 eV.", "Some polarisation reaches 1 per μm at 4.60 eV, and at 5.22 eV all of them do, a spread of 0.62 eV. By axis, it is first reached at 5.22 eV across c and 4.60 eV along c. In between, the strongest absorption falls back to 1.7 per μm, at 5.08 eV.", "Up to 12 eV, the mean ε₂, smoothed by 0.1 eV, has peaks of 4.9 at 6.5 eV and 5.2 at 6.9 eV.", "Without the coupling, by the same functional and shift, absorption would reach 1 per μm at 4.95 eV, which is 0.21 eV above its band gap of 4.74 eV; the spread between polarisations would be 0.21 eV; the index at 589 nm would be 1.79; the Abbe number would be 29.8; a film's efficiency would be 0.0%."]}, "run_times": {"this_property": ["r²SCAN single point (10 atoms, 80 k-points): 4 s on 4 vCPUs (AMD EPYC).", "HSE06 single point (10 atoms, 48 k-points): 6 s on 16 vCPUs (AMD EPYC).", "r²SCAN+SOC single point with band energies (10 atoms, 80 k-points, with a search for the band edges over many further k-points): 6 s on 16 vCPUs (AMD EPYC).", "r²SCAN+SOC single point with independent-particle optics (10 atoms, 150 k-points, 18,750-point k-mesh for the optics, 120 bands): 6.7 min on 16 vCPUs (AMD EPYC).", "r²SCAN single point with independent-particle optics (10 atoms, 150 k-points, 18,750-point k-mesh for the optics, 60 bands): 36 s on 16 vCPUs (AMD EPYC).", "r²SCAN single point with independent-particle optics (10 atoms, 150 k-points, 60 bands, k·p interpolation between the k-points): 15 s on 4 vCPUs (AMD EPYC).", "Together these used 2.0 vCPU-hours."]}}